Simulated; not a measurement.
{"property": "capture of carriers at a defect's level", "host": "zinc-blende GaAs", "formula": "GaAs", "space_group": "F-43m", "defect": "Ti on a site of Ga", "symbol": "Ti_Ga", "level": "(+1/0)", "series": ["Capture at the levels of Ti_Ga in zinc-blende GaAs", "Capture at the (+1/0) level of Ti_Ga in zinc-blende GaAs, alone and with a neighbouring defect", "Capture at the (+1/0) level of defects on a site of Ga in zinc-blende GaAs", "Capture at the (+1/0) level of Ti on a cation's site, in several hosts"], "method": "Every value is calculated by DFT, and not measured, in our plane-wave PAW DFT code. Each is under its method's name: the screened hybrid HSE06; DD-r²SCAN, which is r²SCAN with a share of 1/ε∞ = 0.086 of unscreened exact exchange; the middle-range hybrid HISS; or plain r²SCAN, whose gap is too narrow. The cell has 216 sites, on r²SCAN's lattice, with one mean-value k-point and smooth cutoffs centred on 330 eV (HSE06 and HISS) and 360 eV (DD-r²SCAN and r²SCAN). The defect's runs and the band edges take large frozen cores for As. Each charge's start came from a search of many sites, shapes and spins in r²SCAN and HSE06. HSE06 relaxed those starts. To find two states that a downhill path joins, one charge's structure is then given the other charge and relaxed. Each method relaxed both states at those spins, and followed each along the line through the minima, with closed shells kept unpolarised. Lower electronic states were searched for at both minima's structures, and not at the other points. The points take a looser SCF tolerance than the default, which moved a test's energy by under 0.2 meV. Where the carrier leaves its orbital on the defect, the difference of the two curves is extended as a straight line. Levels have Kumagai and Oba's correction (Phys. Rev. B 89, 195205), and count from that method's own band edges. The ions beyond the cell are added, as a second vibration that a point charge displaces, to the relaxation energies, Huang–Rhys factors, light, barriers and cross-sections. Cross-sections follow Alkauskas, Yan and Van de Walle (Phys. Rev. B 90, 075202), on each method's anharmonic curves. All take HSE06's electron–phonon coupling with the bands within 26 meV of the edge, uncorrected for the cell's charge, and a point charge's Sommerfeld factor at HSE06's harmonic mean mass. That analysis is by our own code. There is no spin–orbit coupling, dispersion term, vibrational entropy or narrowing of the gap by vibrations.", "lab_check": {"result": "This kind missed most of the marks that were set before it was compared with measurements. Only its levels passed. The figures are HSE06's, mostly for Si, Ge and GaN, and no gate oxide or silicon nitride was checked.", "levels": "Passed in HSE06 and DD-r²SCAN, and missed in the other two. 55 of 57 were found, and missed by 0.13 eV on average (10% of the gap), and by up to 0.67. DD-r²SCAN's missed by 0.13, HISS's by 0.18 and r²SCAN's by 0.28. Differences within a host missed by 0.14 eV, which is 90% of their mean size, though those over 0.2 eV had the right sign in 93% of pairs. The only three in oxides (Ga₂O₃ and ZnO) were all about 0.4 eV too shallow (34 to 71% of their depth). HSE06's gaps of GaN and AlN are 8% too narrow, and the other hybrids' 5 to 16% too wide. Oxides' gaps may be further off.", "relaxation_energies": "Missed. 20 were too large by 0.17 eV on average (53% of the measured mean), as an offset and not a factor, and the other hybrids' were larger still. In GaN about 0.07 eV of that comes from how the measured ones are defined. Changes within a host were good to 28%, and those over 0.1 eV had the right sign in 96% of pairs. Ten phonon energies were 37% too low, largely as they leave out the ions beyond the cell.", "light": "Missed. All 16 energies were too low, by 0.45 eV on average (17%; DD-r²SCAN's missed by 12% and HISS's by 11%) and by up to 1.3 in ZnO, though changes over 0.2 eV within a host all had the right sign. Ten widths in GaN were within 11% on average, but their order was unreliable.", "cross_sections": "Missed badly. 30 of 44 got a value. The 16 that release under three times their relaxation energy were off by a median factor of 10, and by up to 10⁵. The other 14 were off by a median factor of about 6,000, and by up to 10¹⁰ or more, nearly all too low, as were all 7 at attractive centres.", "barriers": "Missed. The cross-sections' own had a value for only 11, which missed by 0.02 eV on average, or as much as their size. Of the 16 classical barriers on the curves, 8 were under 0.1 eV, and the rest were 0.12 to 2.3 eV. So a high barrier or a small cross-section here doesn't show that the real capture is slow."}, "known_error": "A random sample, of 69 levels of 25 defects, was repeated in HSE06 in a cell about twice as large, at one k-point. In gaps over 2 eV the levels moved by 0.3% of the gap on average, the relaxation energies by 1.5% of their mean and the barriers by 5% of theirs. In narrower gaps those were 1.3%, 7% and 27%, the last mostly in a few cases. Cross-sections typically moved under twofold, but at worst by over 10⁵ (in Ge). By the later, fuller set of those repeats, about one in nine distances between the minima, and one in seven Huang–Rhys factors, moved by 10% or more. Searching 26 crossings in all coordinates changed their barriers by about 20% of their mean, and lowered 5 by over 0.1 eV. In a small cell, VASP's HSE06 repeated 172 sums of the two relaxation energies to 0.3% of their mean in the wider gaps, and to 0.5% in the narrower. In one more it ended in another electronic state, and was 55% higher. A barrier that rests on an extended curve is rough. Searching 47 defects again, with three times the random moves, found a state that was over 0.1 eV lower at 5 of their 154 stable charges (3%), all in oxides.", "definitions": "Q is the mass-weighted distance along the straight line from the higher charge's minimum (x = 0) to the lower's (x = 1). A charge's relaxation energy is its energy at the other's structure above its own minimum. Its phonon energy is from the cell's curvature along Q about that minimum, and its Huang–Rhys factor counts the phonons in its relaxation. A barrier on the curves is the least classical energy at which the two states meet, with the carrier at its band's edge. Tunnelling or a crossing off the line can make a real activation energy far lower, and a repulsive centre's field adds to it. Marcus's is (released − λ)²/4λ, for the mean relaxation energy λ, where the two are within twofold. A capture is inverted if it releases more than the final charge's relaxation energy. Light's energies are vertical ones, between the level and that band's edge. They're given where they lie in the gap and both charges keep the carrier on the defect, and don't show that it glows. A width is at half height, for a Gaussian. It takes one vibration along the line for all those in the cell, and so is narrower than they would give wherever soft and stiff ones both take part. A cross-section is for direct capture by many phonons alone, into one final structure, and is the coefficient over √(3kT/m), with the density-of-states mass. It leaves out capture through excited or hydrogen-like states, other vibrations, Auger capture and light, so a real one can be far larger. The carrier is taken to be in its band, though many oxides trap holes by themselves. A host's atom between the sites, with an empty site beside it, has sometimes just swung aside by about 1 Å, with its bonds whole. A small v is a vacancy.", "notes_with_values_in_HSE06_unless_they_name_another_method": ["Some of these results are doubtful; see the notes after them."], "band_gap_eV": {"HSE06": 1.35, "DD-r²SCAN": 1.35, "HISS": 1.72, "r²SCAN": 0.96}, "level_above_valence_band_eV": {"HSE06": 0.29, "DD-r²SCAN": 0.41, "HISS": 0.07, "r²SCAN": 0.38}, "distance_between_the_minima_u½Å": {"HSE06": 1.48, "DD-r²SCAN": 1.41, "HISS": 1.58, "r²SCAN": 1.3}, "longest_move_of_an_atom_Å": {"HSE06": 0.05, "DD-r²SCAN": 0.05, "HISS": 0.06, "r²SCAN": 0.04}, "part_of_each_relaxation_energy_from_ions_beyond_the_cell_eV": 0.01, "states": [{"charge": 1, "net_spin_μB": 0, "structure_in_HSE06": "One Ti lies on a 4-fold site of Ga, with 4 As at 2.47 Å.", "relaxation_energy_eV": {"HSE06": 0.13, "DD-r²SCAN": 0.12, "HISS": 0.16, "r²SCAN": 0.1}, "phonon_energy_meV": {"HSE06": 21, "DD-r²SCAN": 21, "HISS": 22, "r²SCAN": 20}, "Huang_Rhys_factor": {"HSE06": 6.0, "DD-r²SCAN": 5.4, "HISS": 7.0, "r²SCAN": 4.6}}, {"charge": 0, "net_spin_μB": 1, "structure_in_HSE06": "One Ti lies on a 4-fold site of Ga, with 4 As at 2.51 to 2.52 Å.", "relaxation_energy_eV": {"HSE06": 0.13, "DD-r²SCAN": 0.12, "HISS": 0.16, "r²SCAN": 0.1}, "phonon_energy_meV": {"HSE06": 21, "DD-r²SCAN": 21, "HISS": 22, "r²SCAN": 21}, "Huang_Rhys_factor": {"HSE06": 6.0, "DD-r²SCAN": 5.4, "HISS": 7.1, "r²SCAN": 4.5}}], "electron_capture": {"reaction": "Ti_Ga(+1) + e⁻ → Ti_Ga(0)", "centre": "attractive", "energy_released_eV": {"HSE06": 1.06, "DD-r²SCAN": 0.93, "HISS": 1.65, "r²SCAN": 0.58}, "barrier_on_the_curves_eV": {"HSE06": 1.81, "DD-r²SCAN": 1.54, "HISS": "over 2.5", "r²SCAN": 0.61}, "Marcus's_barrier_eV": {"HSE06": 1.62, "DD-r²SCAN": 1.38, "HISS": "over 2.5", "r²SCAN": 0.58}, "emitted_light_eV": {"HSE06": 0.93, "DD-r²SCAN": 0.81, "HISS": 1.48, "r²SCAN": 0.48}, "its_width_at_0_K_eV": {"HSE06": 0.13, "DD-r²SCAN": 0.12, "HISS": 0.15, "r²SCAN": 0.11}, "absorbed_light_that_frees_the_carrier_eV": {"HSE06": 1.19, "DD-r²SCAN": 1.05, "r²SCAN": 0.68}, "doubts_on_the_cross_section": "In HSE06 the capture releases over three times its relaxation energy, where one vibration gives far too little, and other routes usually take over. The coupling along the line is very weak, as it is where symmetry forbids it, so other vibrations, or a band just past the edge, may carry the capture. The coupling is that of one of several orbitals of nearly the same energy, so the carrier's own may differ. An attractive centre often captures much faster through its hydrogen-like states.", "direct_multiphonon_cross_section_at_300_K_cm²": {"HSE06": "under 1e-24", "DD-r²SCAN": "under 1e-24", "HISS": "under 1e-24", "r²SCAN": 1.1e-24}, "in_HSE06": {"coupling_eV_per_u½Å": 0.0003, "coupling_taken_at": "Ti_Ga(+1)", "Sommerfeld_factor_at_300_K": 3.2}}, "hole_capture": {"reaction": "Ti_Ga(0) + h⁺ → Ti_Ga(+1)", "centre": "neutral", "energy_released_eV": {"HSE06": 0.29, "DD-r²SCAN": 0.41, "HISS": 0.07, "r²SCAN": 0.38}, "barrier_on_the_curves_eV": {"HSE06": 0.05, "DD-r²SCAN": 0.19, "HISS": 0.01, "r²SCAN": 0.2}, "Marcus's_barrier_eV": {"HSE06": 0.04, "DD-r²SCAN": 0.18, "HISS": 0.01, "r²SCAN": 0.19}, "emitted_light_eV": {"HSE06": 0.16, "DD-r²SCAN": 0.29, "r²SCAN": 0.28}, "its_width_at_0_K_eV": {"DD-r²SCAN": 0.12, "r²SCAN": 0.11}, "absorbed_light_that_frees_the_carrier_eV": {"HSE06": 0.42, "DD-r²SCAN": 0.53, "HISS": 0.24, "r²SCAN": 0.48}, "doubts_on_the_cross_section": "The coupling along the line is very weak, as it is where symmetry forbids it, so other vibrations, or a band just past the edge, may carry the capture.", "direct_multiphonon_cross_section_at_300_K_cm²": {"HSE06": 1e-19, "DD-r²SCAN": 2.7e-21, "HISS": 8.3e-20, "r²SCAN": 2.4e-21}, "its_range_among_the_hybrids_in_decades": 1.6, "in_HSE06": {"coupling_eV_per_u½Å": 0.0001, "coupling_taken_at": "Ti_Ga(+1)", "Sommerfeld_factor_at_300_K": 1.0, "coefficient_at_300_K_cm³_per_s": 1.6e-12, "cross_section_cm²": {"150 K": 7.1e-20, "450 K": 1.2e-19}, "its_activation_energy_near_300_K_eV": 0.01}}, "agreement_between_methods": {"the_level_lies": {"in the gap's lower half": "HSE06, DD-r²SCAN, HISS and r²SCAN"}, "the_lower_barrier_on_the_curves_is": {"the hole's": "HSE06, DD-r²SCAN, HISS and r²SCAN"}, "the_electron's_capture_is": {"inverted": "HSE06, DD-r²SCAN, HISS and r²SCAN"}, "the_hole's_capture_is": {"inverted": "HSE06, DD-r²SCAN and r²SCAN", "not inverted": "HISS"}, "range_of_λ_among_the_hybrids_as_percent_of_its_mean": 30}, "atoms_in_HSE06": {"orbital_that_takes_the_carrier": "By Löwdin's projections at x = 0.5 and one k-point, which can make like atoms differ, it has 85% on Ti1 (mostly d), and 1% on the half of the atoms that is furthest from the defect.", "bonds_and_near_distances_that_change_most_Å_from_+1_to_0": ["As1–Ti1 2.470 → 2.518", "As2–Ti1 2.470 → 2.514", "As4–Ti1 2.470 → 2.514", "As3–Ti1 2.470 → 2.514", "Ga2–As1 2.489 → 2.447", "Ga1–As1 2.489 → 2.448"], "columns": "atom | place at x = 0, in Å from the defect's middle | move to x = 1, in Å | moments at x = 0 and 1, in μB | Bader charges likewise", "nearest_atoms": ["Ti1 | 0.00 0.00 0.00 | 0.00 0.00 0.00 | 0.00 0.92 | 1.58 1.50", "As1 | -1.43 1.43 -1.43 | -0.02 0.05 -0.02 | 0.00 0.01 | -0.98 -1.00", "As2 | 1.42 -1.42 -1.44 | 0.02 -0.04 -0.01 | 0.00 0.01 | -0.98 -0.99", "As3 | 1.42 1.44 1.42 | 0.02 0.04 0.01 | 0.00 0.01 | -0.98 -0.99", "As4 | -1.44 -1.42 1.42 | -0.02 -0.04 0.02 | 0.00 0.01 | -0.98 -0.99", "Ga1 | 0.01 2.86 -2.86 | -0.03 0.00 0.00 | 0.00 0.01 | 0.81 0.81", "Ga2 | -2.86 2.86 0.01 | 0.00 0.00 -0.03 | 0.00 0.01 | 0.81 0.81"]}, "curves_in_HSE06": {"columns": "x | Q in u½Å | the cell's energy in eV above its own minimum, of Ti_Ga(+1) | of Ti_Ga(0). Brackets mark a point that the curve leaves out, as one charge's electrons are changing their state there or before it, and a dash one that wasn't obtained.", "points": ["-4.66 | -6.90 | 2.605 | 3.713", "-3.43 | -5.08 | 1.403 | 2.291", "-2.25 | -3.34 | 0.602 | 1.243", "-1.09 | -1.61 | 0.140 | 0.517", "0.00 | 0.00 | 0.000 | 0.119", "0.25 | 0.37 | 0.007 | 0.067", "0.50 | 0.74 | 0.029 | 0.030", "0.75 | 1.11 | 0.066 | 0.007", "1.00 | 1.48 | 0.118 | 0.000", "2.08 | 3.08 | 0.510 | 0.142", "3.21 | 4.75 | 1.222 | 0.605", "4.35 | 6.44 | 2.253 | 1.406", "5.53 | 8.18 | 3.666 | 2.608"]}, "host_crystal": {"primitive_cell_Å": ["2.8340 -2.8341 0.0000", "-2.8340 0.0000 -2.8340", "2.8340 2.8341 0.0000"], "supercell_matrix": [[3, 6, 3], [3, 0, 3], [3, 0, -3]], "nearest_image_Å": 17, "means_over_directions_in_r²SCAN": {"optical_permittivity": 11.67, "static_permittivity": 13.6, "mean_longitudinal_optical_phonon_meV": 36}, "masses_of_one_band_and_valley_in_HSE06": {"electron": {"density_of_states": 0.061, "harmonic_mean": 0.061}, "hole": {"density_of_states": 0.58, "harmonic_mean": 0.13}}}, "notes_on_the_results": {"notes_with_values_in_HSE06_unless_they_name_another_method": ["In this host bonds that should be equal can come out slightly unequal. "]}, "run_times": ["HSE06 relaxation and search for lower electronic states in our DFT code, 3 runs (216 atoms): 31 to 76 s each on one H100.", "HSE06 in our DFT code: both charges' relaxations, the points of both curves, and the searches for lower electronic states (216 atoms): 455 s on one H100.", "HSE06 relaxation of the perfect supercell, and band edges in the primitive cell, in our DFT code (216 atoms): 11 s on one H200.", "HSE06 electron–phonon couplings with the band edges in our DFT code (216 atoms): 91 s on one H100.", "DD-r²SCAN in our DFT code: both charges' relaxations, the points of both curves, and the searches for lower electronic states (216 atoms): 459 s on one H100.", "DD-r²SCAN relaxation of the perfect supercell, and band edges in the primitive cell, in our DFT code (216 atoms): 17 s on one H100.", "HISS in our DFT code: both charges' relaxations, the points of both curves, and the searches for lower electronic states (216 atoms): 477 s on one H100.", "HISS relaxation of the perfect supercell, and band edges in the primitive cell, in our DFT code (216 atoms): 22 s on one H200.", "r²SCAN in our DFT code: both charges' relaxations, the points of both curves, and the searches for lower electronic states (216 atoms): 2,913 s on 32 vCPUs (Intel Xeon).", "r²SCAN relaxation of the perfect supercell, and band edges in the primitive cell, in our DFT code (216 atoms): 34 s on 32 vCPUs (AMD EPYC)."]}